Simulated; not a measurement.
{"formula": "MgPd7Cu4", "space_group": "P-1", "property": "relaxed structure and formation energy", "method": {"name": "r²SCAN", "program": "dft", "known_error": "On alloys and other crystals with few anions or none in our tests, it missed measured formation enthalpies by 0.05 eV per atom and volumes by 1.5% on average. Its competing phases and elements may have used any of our builds. Put on one zero, their energies agreed within 0.13 meV per atom in nine of ten, but about one magnetic run in fifty ended in another state."}, "notes": ["A learned potential took the relaxation's first steps, and DFT finished it. No distortion of lower symmetry was looked for, except any that an order of spins or orbitals brings, so the crystal may be unstable against one.", "The hull is built from a list of measured and predicted phases of these elements, in the same method. Most of those were relaxed by a learned potential and then loosely by DFT, which in a few left the potential's cell as it was.", "In our tests the cohesive energies of 22 transition metals missed by 0.4 eV per atom on average, and a compound carries its elements' errors in proportion.", "The states at the Fermi level are averaged over about 0.1 eV.", "A label such as Pd1 counts that element's sites, in the structure's order.", "The formation energy is relative to hcp Mg, fcc Pd (ferromagnetic in r²SCAN, unlike the real metal; the moments lower that metal by about 10 meV per Pd atom) and fcc Cu.", "Our list of phases has no other structure of this formula, so none was compared."], "structure": {"cell": {"a": 4.722, "b": 5.367, "c": 7.143, "alpha": 76.92, "beta": 72.07, "gamma": 88.86}, "sites": [["Mg", "1a", 0, 0, 0], ["Pd", "1c", 0, 0.5, 0], ["Pd", "2i", 0.1694, 0.9182, 0.3397], ["Pd", "2i", 0.3242, 0.3333, 0.6609], ["Pd", "2i", 0.4941, 0.7488, 0.9969], ["Cu", "2i", 0.1674, 0.4176, 0.3315], ["Cu", "2i", 0.3417, 0.8286, 0.6612]], "relaxed_in": "r²SCAN", "before_relaxation": {"source": "a calculated one from the Alexandria database", "space_group": "P-1", "cell": {"a": 4.771, "b": 5.437, "c": 7.233, "alpha": 77.2, "beta": 71.99, "gamma": 89.04}, "sites": [["Mg", "1a", 0, 0, 0], ["Pd", "1c", 0, 0.5, 0], ["Pd", "2i", 0.1689, 0.9181, 0.3392], ["Pd", "2i", 0.3252, 0.3333, 0.6617], ["Pd", "2i", 0.4947, 0.7491, 0.997], ["Cu", "2i", 0.1674, 0.4175, 0.3316], ["Cu", "2i", 0.3411, 0.8289, 0.6612]]}}, "values": {"formation_energy_eV_per_atom": -0.205, "energy_above_hull_meV_per_atom": 39, "cohesive_energy_eV_per_atom": 4.04, "band_gap_eV": 0.0, "states_at_fermi_level_per_eV_per_atom": 0.37, "unenhanced_sommerfeld_coefficient_mJ_per_K2_per_mol_of_atoms": 0.88, "density_g_per_cm3": 10.14, "volume_Å3_per_atom": 13.96, "magnetic_order": "none", "dimensions_of_bonding": 3, "is_polar": false, "nearest_neighbours_Å": {"Pd–Cu": 2.61, "Mg–Pd": 2.67}, "neighbours": {"Mg": "10 Pd at 2.67 to 2.77 Å and 2 Cu at 2.80 Å [cuboctahedron]", "Pd1": "4 Cu (2 at 2.66 and 2 at 2.71 Å), 2 Mg at 2.68 Å and 6 Pd (2 at 2.70, 2 at 2.72 and 2 at 2.77 Å) [cuboctahedron]", "Pd2 and Pd3": "6 Cu at 2.61 to 2.79 Å, 5 Pd at 2.67 to 2.80 Å and 1 Mg at 2.70 to 2.72 Å [cuboctahedron]", "Pd4": "3 Cu (1 at 2.65, 1 at 2.68 and 1 at 2.73 Å), 7 Pd at 2.66 to 2.80 Å and 2 Mg at 2.67 and 2.77 Å [cuboctahedron]", "Cu1": "9 Pd at 2.62 to 2.79 Å and 3 Cu (1 at 2.65, 1 at 2.75 and 1 at 2.76 Å) [cuboctahedron]", "Cu2": "8 Pd at 2.61 to 2.75 Å, 3 Cu (2 at 2.65 and 1 at 2.75 Å) and 1 Mg at 2.80 Å [cuboctahedron]"}, "lowest_mixture_of_other_formulas": [{"formula": "MgPd6Cu5", "space_group": "Cmmm", "share_of_atoms": 0.667, "formation_energy_eV_per_atom": -0.258, "structure_is_from": "OQMD"}, {"formula": "MgPd7", "space_group": "Fm-3m", "share_of_atoms": 0.222, "formation_energy_eV_per_atom": -0.263, "structure_is_by_analogy": true}, {"formula": "PdCu", "space_group": "Pm-3m", "share_of_atoms": 0.111, "formation_energy_eV_per_atom": -0.124, "structure_is_from": "the Materials Project"}], "energy_above_that_mixture_meV_per_atom": 39}, "notes_on_the_results": {"notes": ["No lower state came from starting with parallel spins."]}, "run_times": {"relaxation_and_ground_state": ["The learned potential PET-MAD, first guess at the structure, which DFT may not use (12 atoms): 11 s on 4 vCPUs (Intel Xeon).", "r²SCAN single point (12 atoms, 60 k-points, spin-polarised): 22 s on 4 vCPUs (AMD EPYC).", "r²SCAN single point, 4 runs (12 atoms): from 8 s (216 k-points, light settings) to 22 s (540 k-points) on 16 vCPUs (AMD EPYC), summing to 64 s.", "r²SCAN relaxation (12 atoms, 240 k-points, 5 steps): 21 s on 16 vCPUs (AMD EPYC).", "r²SCAN single point with band energies (12 atoms, 280 k-points, bands at 580 k-points): 30 s on 16 vCPUs (AMD EPYC).", "Together these used 33 vCPU-minutes."]}}